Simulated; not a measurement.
{"formula": "La2Cu2O2TeS", "space_group": "P4mm", "property": "point defect", "of": {"defect": "F on S's site"}, "method": {"name": "r²SCAN supercell at one k-point, searched from several starting structures in PBEsol, corrected for its size, and set against HSE06's band edges", "program": "VASP 6.6.1, with our DFT code for the band edges and the permittivity, and pydefect 0.10.1 for the correction"}, "notes": ["Charges from +1 to −1 were calculated, in a supercell of 64 atoms whose images lie 11.5 Å apart. There, at one mean-value k-point, away from Γ, VASP relaxed nine defect structures with PBEsol, and then, with r²SCAN, the best at each charge that the defect held. A relaxation stops, often at its first step in the second functional, once it is predicted to gain under 4 meV more in the first or 8 meV in the second, and that gain is counted. One that runs out of steps may have up to 50 meV left. The size correction (after Kumagai and Oba) uses a static permittivity of 17 to 23 by axis.", "F₂ and O₂ are taken as no richer than at 1000 K and 1 bar, and all else is at 0 K.", "Only the nearest neighbours are listed, so longer bonds may be left out.", "The remaining notes are on the crystal's structure and ground state.", "r²SCAN puts Cu's and Ag's filled d levels too high, so such a compound's gap is typically 0.6 to 1.1 eV too narrow, and can close.", "With spin–orbit coupling a gap in r²SCAN is usually too narrow, so it needn't be nearer the real one than the gap without."], "caution": "Some of these results are doubtful; see the notes after them.", "structure": {"cell": {"a": 4.075, "c": 9.011}, "sites": [["La", "1a", 0, 0, 0], ["La", "1b", 0.5, 0.5, 0.2725], ["Cu", "2c", 0.5, 0, 0.6798], ["O", "2c", 0.5, 0, 0.1371], ["Te", "1a", 0, 0, 0.488], ["S", "1b", 0.5, 0.5, 0.8194]], "relaxed_in": "r²SCAN", "starting_structure": "a calculated one from the Open Quantum Materials Database"}, "values": {"host_band_gap_eV": 2.3, "stable_charges": [1, -1], "transition_levels": [{"charges": "+1/-1", "above_valence_band_eV": 1.11, "below_conduction_band_eV": 1.19}], "formation_energy_with_fermi_level_at_valence_band_top_eV": {"+1": 0.96, "0": 2.59, "-1": 3.19}, "formation_energy_with_fermi_level_in_mid_gap_eV": 2.04, "growth_for_these_energies": {"favours_the_defect": "most", "chemical_potentials_from_elements_at_0_K_eV": {"F": -4.33, "S": -1.01}, "in_equilibrium_with": ["the phases into which the crystal would decompose, in its place", "elemental Cu", "solid Cu₇Te₄ from OQMD", "solid La₂O₂S from the Materials Project", "solid LaOF from the Materials Project", "solid La₂O₂Te from the Materials Project"]}}, "ground_state": {"method": "r²SCAN", "program": "our DFT code", "energy_above_hull_meV_per_atom": 25, "magnetic_order": "none"}, "notes_on_the_results": {"notes": ["Aligned by the mean electrostatic potential, HSE06's valence-band top lies 0.49 eV below r²SCAN's, and its conduction-band bottom 0.20 eV above r²SCAN's, whose gap is 1.62 eV with the supercell's settings. These values leave out spin–orbit coupling, which narrows the ground state's gap by 0.13 eV. Unless it is said below, a deep level stays put while those edges move, so its depth changes by that edge's shift.", "The level (+1/−1) takes more than one electron at once (negative U), and there the charge 0 lies 0.52 eV higher.", "At a charge of +1, it has 2 La at 2.52 Å, 1 Cu at 2.62 Å and 1 O at 2.76 Å, where S had 4 Cu at 2.39 Å and 4 La at 3.31 Å (of which 2 La are now 3.89 Å away and 3 Cu are now 3.63 to 4.29 Å away), and lies 1.1 Å off the site, and 4 Cu atoms have moved 0.7 to 0.9 Å away from the defect's site. At a charge of −1, it has 4 O at 2.61 to 2.69 Å, 5 La at 2.72 to 2.95 Å and 1 Cu at 3.15 Å, where S had 4 Cu at 2.39 Å and 4 La at 3.31 Å (of which 3 Cu are now 3.20 to 3.43 Å away), and lies 1.3 Å off the site, and 2 Cu atoms have moved 0.9 to 1.0 Å off their sites.", "These energies put the crystal 25 meV per atom above its competing phases of other formulas, which is within the functional's error, so it is taken as level with them, which narrows the chemical potentials' range or fixes them.", "Much of the conduction-band bottom lies on La, whose 4f levels r²SCAN misplaces, so the defect's levels are less sure than usual."], "on_the_method": {"known_error": "Twenty donors' levels were 0.15 eV from measured ones on average, but the seven deeper than 0.1 eV were 0.4 off and the worst 1.4; formation energies were 0.5 eV off for Schottky and Frenkel pairs, nearly all in halides, and a like calculation of neutral oxygen vacancies was 0.8 eV off."}}, "run_times": {"this_property": ["Our DFT code, r²SCAN single point (8 atoms, 64 k-points): 10 s on 4 vCPUs (AMD EPYC).", "Our DFT code, HSE06 single point with band energies (8 atoms, 64 k-points, bands at 1 k-point): 45 s on 16 vCPUs (AMD EPYC).", "Our DFT code, r²SCAN single point with band energies (8 atoms, 128 k-points, bands at 4 k-points): 12 s on 4 vCPUs (AMD EPYC).", "Our DFT code, r²SCAN DFPT Γ-point phonons, permittivity and Born charges with their ground state (8 atoms, 100 k-points, 324-point k-mesh for the density and further k-points of its own for the field's response): 37 s on 16 vCPUs (AMD EPYC).", "pydefect, finite-size charge corrections, 8 runs: 2 s each on 4 vCPUs, summing to 16 s.", "Its runs, timed or not, include those on the perfect crystal, and any on an element, but not those behind its hull of competing phases."]}}